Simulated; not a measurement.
{"formula": "Tl2Cu3NpF12", "space_group": "R-3m", "property": "electric field gradients and quadrupole couplings", "method": {"name": "r²SCAN+U+rVV10 (U = 3 eV on Cu)", "program": "dft", "known_error": "In our tests on 74 crystals, none a known magnet or with a U, 83 quadrupole couplings lay typically 10% from the measured ones, but small ones can be far off, and in four salts with nearly degenerate d orbitals Fe's Mössbauer splittings were mostly 1.6 to 3 times too large."}, "notes": ["The gradients are for atoms at rest. Vzz is the tensor's principal value of largest size. A coupling is the size of eQVzz/h, for the isotope's tabulated quadrupole moment Q (Stone, IAEA, INDC(NDS)-0833, 2021). A site's number counts its element's sites in the structure's order.", "Spin–orbit coupling is left out, which can move the gradients at and beside Tl and Np. In our tests it moved some heavy elements' by next to nothing, and Bi's in Bi₂Se₃ by over half.", "We haven't compared a gradient at Tl with measurement, so the known error doesn't cover it.", "The remaining notes are on the crystal's structure and ground state.", "A partly filled 5f shell has several states in r²SCAN, and a calculation can end in one that is up to 0.1 eV per atom above the lowest, with another gap and another ranking of the magnetic orders.", "The ground state's moments on neptunium are the spins alone, without the orbital moments that spin–orbit coupling brings. The real moments on neptunium, and their order, may be quite different, or they may vanish.", "r²SCAN puts the filled 5f levels of neptunium too high and the empty ones too low, so the real gap may be much wider than r²SCAN's, as it was by 1.5 to 2 eV in our tests of three dioxides.", "With spin–orbit coupling a gap in r²SCAN+U+rVV10 is usually too narrow, so it needn't be nearer the real one than the gap without.", "r²SCAN+U+rVV10 can choose the wrong magnetic order, or give one to a crystal that really has none.", "Where Cu is beyond divalent, the gap and the moments can be false: r²SCAN with a U gave both to LaCuO₃, whose films are paramagnetic metals (Wang et al., arXiv:2504.07369, 2025)."], "caution": "The crystal's structure or ground state is in some doubt; see the notes after the results.", "values": {"sites": {"Tl": {"Vzz_1e21_V_per_m2": 0.84, "asymmetry": 0.72}, "Cu": {"Vzz_1e21_V_per_m2": -24.4, "asymmetry": 0.2, "Vzz_axis": "at 90° to its shortest bond (to F)", "isotope": "63Cu", "quadrupole_coupling_size_MHz": 130, "highest_NQR_line_MHz": 65.3}, "Np": {"Vzz_1e21_V_per_m2": null}, "F1": {"Vzz_1e21_V_per_m2": 10.5, "asymmetry": 0.49}, "F2": {"Vzz_1e21_V_per_m2": 3.02, "asymmetry": 0.45}}}, "structure": {"cell": {"a": 7.134, "c": 20.441}, "sites": [["Tl", "6c", 0, 0, 0.4123], ["Cu", "9d", 0.5, 0, 0.5], ["Np", "3a", 0, 0, 0], ["F", "18h", 0.1332, 0.8668, 0.1772], ["F", "18h", 0.147, 0.853, 0.9424]], "relaxed_in": "r²SCAN+U+rVV10 (U = 3 eV on Cu)", "starting_structure": "a calculated one from the Alexandria database"}, "ground_state": {"method": "r²SCAN+U+rVV10", "program": "dft", "energy_above_hull_meV_per_atom": 84, "magnetic_order": "ferrimagnetic", "kind_of_order_is_decided_in_this_method": false}, "notes_on_the_results": {"notes": ["In 10²¹ V/m², Vzz comes out as +24.0 (asymmetry 0.04) at Np. That isn't given as a value, since the f shell may be partly filled, and this calculation can't be relied on for which of its orbitals are filled.", "By Löwdin's projections, Cu's d orbitals hold 9.15 electrons, and dxy + dx²−y² − (dxz + dyz)/2 − dz² is −0.78, with z along the axis of Vzz. These counts move charge from anions to cations, so they compare only between sites with like neighbours, and to about 0.03 electron. A positive imbalance makes Vzz more positive, but uneven p orbitals, which aren't counted, often outweigh it.", "The gradients are those of the magnetic state, whose order, uneven filling of the orbitals or slight distortion can give a site a gradient or an asymmetry that the structure's symmetry forbids. Where it makes a site's atoms differ, the largest is given. Vzz runs from +9.5 to +10.5 at F1. An NQR line leaves out the hyperfine field of that order, which would split it.", "The remaining notes are on the crystal's structure and ground state.", "The crystal's strongest bonds, judged by their lengths, formed layers before its relaxation, and now form a three-dimensional network.", "The magnetic order is undecided, since the lowest states are too close to rank with confidence.", "In its magnetic order, a distortion shifts atoms by up to 0.02 Å, which is averaged out in the structure that is given.", "The electrons with a U may settle in several states, and this is the lowest that a search found in this cell."]}, "run_times": {"this_property": ["r²SCAN+U+rVV10 single point with electric field gradients (18 atoms, 162 k-points, spin-polarised): 3.6 min on 16 vCPUs (Intel Xeon).", "r²SCAN+U+rVV10 single point (18 atoms, 162 k-points, spin-polarised): 2.3 min on 16 vCPUs (Intel Xeon).", "Together these used 95 vCPU-minutes."]}}